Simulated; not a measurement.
{"formula": "Mg2Rh4Zn2B", "space_group": "I4/mmm", "property": "electric field gradients and quadrupole couplings", "method": {"name": "r²SCAN", "program": "dft", "known_error": "In our tests on 74 crystals, 83 quadrupole couplings of various elements lay typically 10% from the measured ones, and within 25% four times in five, though small ones can be far off."}, "notes": ["The gradients are for atoms at rest. Vzz is the tensor's principal value of largest size. A coupling is the size of eQVzz/h, for the isotope's tabulated quadrupole moment Q (Stone, IAEA, INDC(NDS)-0833, 2021)."], "caution": "Some of these results are doubtful; see the notes after them.", "values": {"sites": {"Mg": {"Vzz_1e21_V_per_m2": -1.01, "asymmetry": 0.0, "isotope": "25Mg", "quadrupole_coupling_size_MHz": 4.88, "highest_NQR_line_MHz": 1.46}, "Rh": {"Vzz_1e21_V_per_m2": 7.2, "asymmetry": 0.56}, "Zn": {"Vzz_1e21_V_per_m2": -1.76, "asymmetry": 0.0, "isotope": "67Zn", "quadrupole_coupling_size_MHz": 5.19, "highest_NQR_line_MHz": 1.56}, "B": {"Vzz_1e21_V_per_m2": 1.73, "asymmetry": 0.0, "Vzz_axis": "along c (towards a neighbouring Zn)", "isotope": "11B", "quadrupole_coupling_size_MHz": 1.7, "highest_NQR_line_MHz": 0.849}}}, "structure": {"cell": {"a": 5.764, "c": 7.385}, "sites": [["Mg", "4d", 0, 0.5, 0.25], ["Rh", "8h", 0.2493, 0.2493, 0], ["Zn", "4e", 0, 0, 0.2845], ["B", "2a", 0, 0, 0]], "relaxed_in": "r²SCAN", "starting_structure": "a calculated one from the Alexandria database"}, "ground_state": {"method": "r²SCAN", "program": "dft", "energy_above_hull_meV_per_atom": 74, "magnetic_order": "none"}, "notes_on_the_results": {"notes": ["By Löwdin's projections, B's p orbital along the axis of Vzz holds 0.88 electrons, and the two across it 0.96 each on average. These counts move charge from anions to cations, so they compare only between sites with like neighbours, and to about 0.03 electron. In our tests an imbalance of under 0.2 electron followed the gradient poorly.", "At Mg, Rh and Zn, a coarser mesh of k-points may change the gradient by up to a quarter, or by 0.04 × 10²¹ V/m² where it is small."]}, "run_times": {"this_property": ["r²SCAN single point with electric field gradients (9 atoms, 15×15×15 k-mesh): 13 s on 16 vCPUs (AMD EPYC).", "r²SCAN single point with electric field gradients (9 atoms, 1,536 k-points): 22 s on 4 vCPUs (AMD EPYC).", "r²SCAN single point (9 atoms, 9×9×9 k-mesh): 18 s on 4 vCPUs (AMD EPYC).", "Together these used 6.1 vCPU-minutes."]}}